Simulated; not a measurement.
{"pair": "H–Na", "atomic_numbers": [1, 11], "series": ["Short-range repulsion between H and another atom", "Short-range repulsion between Na and another atom"], "about": "The energy of two neutral atoms as they're pushed together, over that of the separate atoms in the same method. It sets how an ion scatters and slows in plasma etching, sputtering and implantation. Each value is that of the lowest electronic state found with the nuclei at rest. A real collision can be too fast to stay in that state, and can eject electrons, and in a solid the neighbours change the last few eV.", "method": "All-electron calculations in PySCF, spin-unrestricted, with scalar relativity (spin-free X2C), Gaussian nuclei, density fitting and no spin–orbit coupling. The basis is Dyall's uncontracted all-electron triple-zeta one, to which we added even-tempered diffuse functions, and d and f functions in its gaps. It has no counterpoise correction. Of the functionals, r²SCAN is the main one, and only ωB97M-V has a term for dispersion.", "search": "At each distance r²SCAN searched the spins and the numbers of filled σ, π, δ and φ orbitals, in the like double-zeta basis, with real orbitals and the symmetry C2v. It moved one electron at a time, tried the neighbouring distances' configurations and orbitals, and tried opposite spins on the two atoms. The other methods ranked up to twelve of its configurations within 2 eV of its lowest, in that basis. Its own lowest few and each of theirs were then run in the triple-zeta basis, where each method gives its lowest. They all start from r²SCAN's orbitals, so they can miss a state that it puts higher or lacks, as where Hartree–Fock would part the two spins further, or slide into another of the same symmetry. No solution's stability was tested, so one may be a saddle point, and too high. For each free atom, up to eight within 2 eV were run in every method. A d-block atom was also run from every high-spin filling of its s and d orbitals, and of their hybrids. Under about 100 eV, Hartree–Fock then made a like search of its own for the pair, and gives the lower of its two results. MP2 and CCSD(T) weren't run on that search's states.", "correlated_methods": "CCSD(T) is unrestricted MP2 in the triple-zeta basis, plus the difference between CCSD(T) and MP2 in the double-zeta one, without its highest empty orbitals. For the pair it's the lowest over the configurations that are lowest in r²SCAN, ωB97M-V or MP2. A run with an amplitude over 0.6 has broken down, and isn't counted, for the pair or for an atom. CCSD(T) also needs the same Hartree–Fock determinant in both bases. So under 100 eV it isn't given where a jump in the difference between their MP2 correlation energies suggests otherwise, as at about 0.2% of points. MP2 and CCSD(T) correlate all 12 electrons.", "formulas": "ZBL, Kr–C and Molière aren't calculations of this pair. They're the general screened Coulomb formulas that simulators of sputtering and implantation use, with the last two on Firsov's screening length, as in SDTrimSP's manual (Mutzke et al., report IPP 2019-02).", "numerical_checks": "A sample of 89 pairs was searched again, about twice as widely. Atoms with open d shells are the hardest to search, and there is one such atom in 39 of those pairs, and two in 14. Of the sample's 1845 distances, the second search was over 0.05 eV lower at 5 (at worst by 0.08 eV, for Mg–La at 2.2 Å, or 4% of its energy of 2.11 eV), and the first at 4 (at worst by 0.12 eV, for Br–Zr at 2 Å, or 7.1% of its energy of -1.67 eV). At 24 test geometries of 12 pairs, a much finer grid, exact integrals on the same density, and dropping fewer nearly dependent functions each moved r²SCAN's repulsion by at most 0.004 eV, and at most 0.7%.", "lab_check": "This sort of pair hasn't been checked against measurements, which we have only for pairs of noble gases. Pairs of noble gases missed our check against 26 curves of 14 pairs, which were fitted to the scattering of fast beams between 1954 and 1974, and mostly come from one review (Leonas, Sov. Phys. Usp. 15, 266 (1973)). At the middles of those curves, from 0.4 to 78 eV, r²SCAN's closest approach is off by a mean 5.4% (the mark was 5%, the signed mean is +3.7% and the worst 13%), CCSD(T)'s by 5.4% and the ZBL formula's by 9.7%. In its changes between pairs, of a mean 0.61 Å, r²SCAN is off by 21% (the mark was a third), with the right sign in 219 of the 222 over 0.1 Å.", "free_atoms_in_r²SCAN": {"H": {"spin": 1, "highest_filled_level_eV": -8.03}, "Na": {"spin": 1, "highest_filled_level_eV": -3.11}}, "energies_eV": [{"distance_Å": 0.05, "r²SCAN": 2338.2, "LDA": 2338.9, "PBE0": 2338.4, "ωB97M-V": 2337.9, "Hartree–Fock": 2339.2, "MP2": 2338.4, "CCSD(T)": 2338.1, "ZBL": 2326.2, "Kr–C": 2429.9, "Molière": 2317.3}, {"distance_Å": 0.07, "r²SCAN": 1510.2, "LDA": 1510.4, "PBE0": 1510.3, "ωB97M-V": 1510.1, "Hartree–Fock": 1511.2, "MP2": 1510.4, "CCSD(T)": 1510.1, "ZBL": 1492.6, "Kr–C": 1575.0, "Molière": 1498.0}, {"distance_Å": 0.1, "r²SCAN": 919.4, "LDA": 919.3, "PBE0": 919.5, "ωB97M-V": 919.4, "Hartree–Fock": 920.5, "MP2": 919.7, "CCSD(T)": 919.4, "ZBL": 900.7, "Kr–C": 961.2, "Molière": 914.9}, {"distance_Å": 0.125, "r²SCAN": 656.5, "LDA": 656.3, "PBE0": 656.6, "ωB97M-V": 656.5, "Hartree–Fock": 657.5, "MP2": 656.7, "CCSD(T)": 656.4, "ZBL": 642.5, "Kr–C": 690.8, "Molière": 658.8}, {"distance_Å": 0.15, "r²SCAN": 487.6, "LDA": 487.4, "PBE0": 487.7, "ωB97M-V": 487.6, "Hartree–Fock": 488.6, "MP2": 487.8, "CCSD(T)": 487.5, "ZBL": 480.3, "Kr–C": 520.2, "Molière": 496.9}, {"distance_Å": 0.2, "r²SCAN": 288.9, "LDA": 288.7, "PBE0": 288.9, "ωB97M-V": 288.7, "Hartree–Fock": 289.6, "MP2": 289.0, "CCSD(T)": 288.7, "ZBL": 294.0, "Kr–C": 323.2, "Molière": 309.5}, {"distance_Å": 0.25, "r²SCAN": 182.1, "LDA": 181.9, "PBE0": 182.1, "ωB97M-V": 181.8, "Hartree–Fock": 182.7, "MP2": 182.1, "CCSD(T)": 181.8, "ZBL": 194.6, "Kr–C": 217.7, "Molière": 208.9}, {"distance_Å": 0.3, "r²SCAN": 120.2, "LDA": 120.0, "PBE0": 120.2, "ωB97M-V": 119.9, "Hartree–Fock": 120.8, "MP2": 120.2, "CCSD(T)": 119.9, "ZBL": 135.5, "Kr–C": 154.6, "Molière": 148.9}, {"distance_Å": 0.35, "r²SCAN": 82.62, "LDA": 82.28, "PBE0": 82.53, "ωB97M-V": 82.22, "Hartree–Fock": 83.17, "MP2": 82.57, "CCSD(T)": 82.29, "ZBL": 97.85, "Kr–C": 114.0, "Molière": 110.6}, {"distance_Å": 0.4, "r²SCAN": 58.93, "LDA": 58.47, "PBE0": 58.81, "ωB97M-V": 58.51, "Hartree–Fock": 59.51, "MP2": 58.87, "CCSD(T)": 58.6, "ZBL": 72.65, "Kr–C": 86.42, "Molière": 84.68}, {"distance_Å": 0.45, "r²SCAN": 43.55, "LDA": 42.98, "PBE0": 43.42, "ωB97M-V": 43.12, "Hartree–Fock": 44.19, "MP2": 43.49, "CCSD(T)": 43.22, "ZBL": 55.15, "Kr–C": 66.96, "Molière": 66.51}, {"distance_Å": 0.5, "r²SCAN": 33.27, "LDA": 32.59, "PBE0": 33.13, "ωB97M-V": 32.84, "Hartree–Fock": 34.0, "MP2": 33.22, "CCSD(T)": 32.96, "ZBL": 42.65, "Kr–C": 52.79, "Molière": 53.29}, {"distance_Å": 0.6, "r²SCAN": 21.1, "LDA": 20.28, "PBE0": 20.98, "ωB97M-V": 20.69, "Hartree–Fock": 22.05, "MP2": 21.11, "CCSD(T)": 20.86, "ZBL": 26.66, "Kr–C": 34.14, "Molière": 35.83}, {"distance_Å": 0.7, "r²SCAN": 14.33, "LDA": 13.45, "PBE0": 14.26, "ωB97M-V": 13.96, "Hartree–Fock": 15.51, "MP2": 14.42, "CCSD(T)": 14.17, "ZBL": 17.46, "Kr–C": 23.01, "Molière": 25.21}, {"distance_Å": 0.8, "r²SCAN": 9.87, "LDA": 9.016, "PBE0": 9.829, "ωB97M-V": 9.531, "Hartree–Fock": 11.18, "MP2": 9.998, "CCSD(T)": 9.749, "ZBL": 11.86, "Kr–C": 16.0, "Molière": 18.3}, {"distance_Å": 0.9, "r²SCAN": 6.601, "LDA": 5.823, "PBE0": 6.582, "ωB97M-V": 6.286, "Hartree–Fock": 7.929, "MP2": 6.735, "CCSD(T)": 6.479, "ZBL": 8.287, "Kr–C": 11.42, "Molière": 13.58}, {"distance_Å": 1.0, "r²SCAN": 4.125, "LDA": 3.443, "PBE0": 4.124, "ωB97M-V": 3.83, "Hartree–Fock": 5.407, "MP2": 4.255, "CCSD(T)": 3.995, "ZBL": 5.925, "Kr–C": 8.318, "Molière": 10.25}, {"distance_Å": 1.1, "r²SCAN": 2.263, "LDA": 1.674, "PBE0": 2.278, "ωB97M-V": 1.986, "Hartree–Fock": 3.478, "MP2": 2.389, "CCSD(T)": 2.128, "ZBL": 4.316, "Kr–C": 6.169, "Molière": 7.833}, {"distance_Å": 1.2, "r²SCAN": 0.887, "LDA": 0.381, "PBE0": 0.92, "ωB97M-V": 0.631, "Hartree–Fock": 2.039, "MP2": 1.014, "CCSD(T)": 0.754, "ZBL": 3.194, "Kr–C": 4.645, "Molière": 6.045}, {"distance_Å": 1.3, "r²SCAN": -0.104, "LDA": -0.544, "PBE0": -0.058, "ωB97M-V": -0.342, "Hartree–Fock": 0.993, "MP2": 0.026, "CCSD(T)": -0.233, "ZBL": 2.394, "Kr–C": 3.543, "Molière": 4.703}, {"distance_Å": 1.4, "r²SCAN": -0.801, "LDA": -1.188, "PBE0": -0.742, "ωB97M-V": -1.02, "Hartree–Fock": 0.252, "MP2": -0.666, "CCSD(T)": -0.923, "ZBL": 1.816, "Kr–C": 2.734, "Molière": 3.682}], "closest_approach": {"about": "The turning point of a head-on collision with that energy in the centre-of-mass frame, by interpolating each method's energies.", "values": [{"energy_eV": 1, "distance_Å": {"r²SCAN": 1.191, "LDA": 1.148, "PBE0": 1.193, "ωB97M-V": 1.169, "Hartree–Fock": 1.299, "MP2": 1.201, "CCSD(T)": 1.18, "ZBL": 1.628, "Kr–C": 1.823, "Molière": 1.967}, "formulas'_errors_in_%_of_r²SCAN's_distance": {"ZBL": 36.8, "Kr–C": 53.2, "Molière": 65.2}, "of_the_methods_but_Hartree–Fock": {"spread_in_%_of_r²SCAN's_distance": 4.5, "against_ZBL": "all stop the atoms closer together"}}, {"energy_eV": 3, "distance_Å": {"r²SCAN": 1.057, "LDA": 1.022, "PBE0": 1.057, "ωB97M-V": 1.041, "Hartree–Fock": 1.13, "MP2": 1.064, "CCSD(T)": 1.05, "ZBL": 1.221, "Kr–C": 1.364, "Molière": 1.485}, "formulas'_errors_in_%_of_r²SCAN's_distance": {"ZBL": 15.6, "Kr–C": 29.0, "Molière": 40.6}, "of_the_methods_but_Hartree–Fock": {"spread_in_%_of_r²SCAN's_distance": 3.9, "against_ZBL": "all stop the atoms closer together"}}, {"energy_eV": 10, "distance_Å": {"r²SCAN": 0.797, "LDA": 0.775, "PBE0": 0.795, "ωB97M-V": 0.788, "Hartree–Fock": 0.833, "MP2": 0.8, "CCSD(T)": 0.793, "ZBL": 0.847, "Kr–C": 0.941, "Molière": 1.009}, "formulas'_errors_in_%_of_r²SCAN's_distance": {"ZBL": 6.3, "Kr–C": 18.1, "Molière": 26.7}, "of_the_methods_but_Hartree–Fock": {"spread_in_%_of_r²SCAN's_distance": 3.2, "against_ZBL": "all stop the atoms closer together"}}, {"energy_eV": 30, "distance_Å": {"r²SCAN": 0.521, "LDA": 0.516, "PBE0": 0.52, "ωB97M-V": 0.518, "Hartree–Fock": 0.527, "MP2": 0.521, "CCSD(T)": 0.519, "ZBL": 0.574, "Kr–C": 0.632, "Molière": 0.649}, "formulas'_errors_in_%_of_r²SCAN's_distance": {"ZBL": 10.1, "Kr–C": 21.3, "Molière": 24.6}, "of_the_methods_but_Hartree–Fock": {"spread_in_%_of_r²SCAN's_distance": 0.9, "against_ZBL": "all stop the atoms closer together"}}, {"energy_eV": 100, "distance_Å": {"r²SCAN": 0.3239, "LDA": 0.3235, "PBE0": 0.3238, "ωB97M-V": 0.3234, "Hartree–Fock": 0.3246, "MP2": 0.3239, "CCSD(T)": 0.3235, "ZBL": 0.3465, "Kr–C": 0.3731, "Molière": 0.3682}, "formulas'_errors_in_%_of_r²SCAN's_distance": {"ZBL": 7.0, "Kr–C": 15.2, "Molière": 13.7}, "of_the_methods_but_Hartree–Fock": {"spread_in_%_of_r²SCAN's_distance": 0.2, "against_ZBL": "all stop the atoms closer together"}}, {"energy_eV": 300, "distance_Å": {"r²SCAN": 0.1961, "LDA": 0.1961, "PBE0": 0.1961, "ωB97M-V": 0.1961, "Hartree–Fock": 0.1964, "MP2": 0.1962, "CCSD(T)": 0.1961, "ZBL": 0.1978, "Kr–C": 0.2088, "Molière": 0.2037}, "formulas'_errors_in_%_of_r²SCAN's_distance": {"ZBL": 0.8, "Kr–C": 6.5, "Molière": 3.8}, "of_the_methods_but_Hartree–Fock": {"spread_in_%_of_r²SCAN's_distance": 0.0, "against_ZBL": "all stop the atoms closer together"}}, {"energy_eV": 1000, "distance_Å": {"r²SCAN": 0.0943, "LDA": 0.0943, "PBE0": 0.0943, "ωB97M-V": 0.0943, "Hartree–Fock": 0.0944, "MP2": 0.0944, "CCSD(T)": 0.0943, "ZBL": 0.0931, "Kr–C": 0.0973, "Molière": 0.0939}, "formulas'_errors_in_%_of_r²SCAN's_distance": {"ZBL": -1.3, "Kr–C": 3.1, "Molière": -0.4}, "of_the_methods_but_Hartree–Fock": {"spread_in_%_of_r²SCAN's_distance": 0.0, "against_ZBL": "all stop the atoms farther apart"}}]}, "momentum_transfer_cross_section": {"about": "The classical scattering integral of 1 − cos θ over the impact area, at that energy in the centre-of-mass frame, by our own quadrature. A calculated curve counts only where it's positive, so the pair's attraction is left out. The nuclear stopping is the energy that the moving atom loses to one at rest, integrated over the impact area, and so is that area times half its loss in a head-on collision. It's for the elements' mean masses, and leaves out electronic stopping.", "values": [{"energy_eV": 100, "area_Å²": {"r²SCAN": 0.467, "LDA": 0.462, "PBE0": 0.466, "ωB97M-V": 0.464, "Hartree–Fock": 0.471, "MP2": 0.466, "CCSD(T)": 0.464, "ZBL": 0.548, "Kr–C": 0.65, "Molière": 0.657}, "formulas'_errors_in_%_of_r²SCAN's_area": {"ZBL": 17.4, "Kr–C": 39.3, "Molière": 40.9}, "nuclear_stopping": {"H on Na": {"energy_in_the_laboratory_eV": 104, "eV_Å²": {"r²SCAN": 3.92, "ZBL": 4.6}}, "Na on H": {"energy_in_the_laboratory_eV": 2381, "eV_Å²": {"r²SCAN": 89.4, "ZBL": 105.0}}}}, {"energy_eV": 300, "area_Å²": {"r²SCAN": 0.184, "LDA": 0.184, "PBE0": 0.184, "ωB97M-V": 0.184, "Hartree–Fock": 0.185, "MP2": 0.184, "CCSD(T)": 0.184, "ZBL": 0.199, "Kr–C": 0.227, "Molière": 0.219}, "formulas'_errors_in_%_of_r²SCAN's_area": {"ZBL": 8.2, "Kr–C": 23.4, "Molière": 19.2}, "nuclear_stopping": {"H on Na": {"energy_in_the_laboratory_eV": 313, "eV_Å²": {"r²SCAN": 4.64, "ZBL": 5.02}}, "Na on H": {"energy_in_the_laboratory_eV": 7142, "eV_Å²": {"r²SCAN": 106.0, "ZBL": 114.0}}}}, {"energy_eV": 1000, "area_Å²": {"r²SCAN": 0.0525, "LDA": 0.0525, "PBE0": 0.0525, "ωB97M-V": 0.0525, "Hartree–Fock": 0.0526, "MP2": 0.0525, "CCSD(T)": 0.0525, "ZBL": 0.0523, "Kr–C": 0.0579, "Molière": 0.0548}, "formulas'_errors_in_%_of_r²SCAN's_area": {"ZBL": -0.4, "Kr–C": 10.4, "Molière": 4.4}, "nuclear_stopping": {"H on Na": {"energy_in_the_laboratory_eV": 1044, "eV_Å²": {"r²SCAN": 4.41, "ZBL": 4.39}}, "Na on H": {"energy_in_the_laboratory_eV": 23807, "eV_Å²": {"r²SCAN": 101.0, "ZBL": 100.0}}}}]}, "electronic_states": {"about": "In r²SCAN. The screening is the energy as a share of the bare nuclei's repulsion. The spin is the excess of electrons with one spin over those with the other, or 2S. Where S² is well over S(S + 1), the determinant mixes several spin states, and its spin needn't be the true ground state's. Other methods' spins are given where their lowest configuration's differs. A dipole is positive if the second atom's end is. The next configuration's energy is over the lowest's, and is given only where one that was run lies within 1 eV. It has to differ in its numbers of σ, π, δ or φ electrons, or of doubly filled orbitals.", "values": [{"distance_Å": 0.05, "screening": 0.738, "electrons": "8 σ, 4 π", "spin": 0, "S²": 0.0, "highest_filled_level_eV": -4.73, "dipole_D": 0.18, "starts_tried": 7}, {"distance_Å": 0.07, "screening": 0.667, "electrons": "8 σ, 4 π", "spin": 0, "S²": 0.0, "highest_filled_level_eV": -4.69, "dipole_D": 0.37, "starts_tried": 8}, {"distance_Å": 0.1, "screening": 0.58, "electrons": "8 σ, 4 π", "spin": 0, "S²": 0.0, "highest_filled_level_eV": -4.66, "dipole_D": 0.7, "starts_tried": 8}, {"distance_Å": 0.125, "screening": 0.518, "electrons": "8 σ, 4 π", "spin": 0, "S²": 0.0, "highest_filled_level_eV": -4.65, "dipole_D": 0.96, "starts_tried": 8}, {"distance_Å": 0.15, "screening": 0.462, "electrons": "8 σ, 4 π", "spin": 0, "S²": 0.0, "highest_filled_level_eV": -4.64, "dipole_D": 1.18, "starts_tried": 8}, {"distance_Å": 0.2, "screening": 0.365, "electrons": "8 σ, 4 π", "spin": 0, "S²": 0.0, "highest_filled_level_eV": -4.63, "dipole_D": 1.44, "starts_tried": 8}, {"distance_Å": 0.25, "screening": 0.287, "electrons": "8 σ, 4 π", "spin": 0, "S²": 0.0, "highest_filled_level_eV": -4.63, "dipole_D": 1.54, "starts_tried": 8}, {"distance_Å": 0.3, "screening": 0.228, "electrons": "8 σ, 4 π", "spin": 0, "S²": 0.0, "highest_filled_level_eV": -4.63, "dipole_D": 1.57, "starts_tried": 8}, {"distance_Å": 0.35, "screening": 0.183, "electrons": "8 σ, 4 π", "spin": 0, "S²": 0.0, "highest_filled_level_eV": -4.62, "dipole_D": 1.59, "starts_tried": 8}, {"distance_Å": 0.4, "screening": 0.149, "electrons": "8 σ, 4 π", "spin": 0, "S²": 0.0, "highest_filled_level_eV": -4.62, "dipole_D": 1.62, "starts_tried": 8}, {"distance_Å": 0.45, "screening": 0.124, "electrons": "8 σ, 4 π", "spin": 0, "S²": 0.0, "highest_filled_level_eV": -4.61, "dipole_D": 1.68, "starts_tried": 8}, {"distance_Å": 0.5, "screening": 0.105, "electrons": "8 σ, 4 π", "spin": 0, "S²": 0.0, "highest_filled_level_eV": -4.6, "dipole_D": 1.79, "starts_tried": 8}, {"distance_Å": 0.6, "screening": 0.0799, "electrons": "8 σ, 4 π", "spin": 0, "S²": 0.0, "highest_filled_level_eV": -4.58, "dipole_D": 2.16, "starts_tried": 8}, {"distance_Å": 0.7, "screening": 0.0633, "electrons": "8 σ, 4 π", "spin": 0, "S²": 0.0, "highest_filled_level_eV": -4.54, "dipole_D": 2.65, "starts_tried": 6}, {"distance_Å": 0.8, "screening": 0.0498, "electrons": "8 σ, 4 π", "spin": 0, "S²": 0.0, "highest_filled_level_eV": -4.49, "dipole_D": 3.17, "starts_tried": 6}, {"distance_Å": 0.9, "screening": 0.0375, "electrons": "8 σ, 4 π", "spin": 0, "S²": 0.0, "highest_filled_level_eV": -4.47, "dipole_D": 3.66, "starts_tried": 6}, {"distance_Å": 1.0, "screening": 0.026, "electrons": "8 σ, 4 π", "spin": 0, "S²": 0.0, "highest_filled_level_eV": -4.46, "dipole_D": 4.07, "starts_tried": 6}, {"distance_Å": 1.1, "screening": 0.0157, "electrons": "8 σ, 4 π", "spin": 0, "S²": 0.0, "highest_filled_level_eV": -4.46, "dipole_D": 4.41, "starts_tried": 6}, {"distance_Å": 1.2, "screening": 0.00672, "electrons": "8 σ, 4 π", "spin": 0, "S²": 0.0, "highest_filled_level_eV": -4.47, "dipole_D": 4.7, "starts_tried": 6}, {"distance_Å": 1.3, "screening": -0.000857, "electrons": "8 σ, 4 π", "spin": 0, "S²": 0.0, "highest_filled_level_eV": -4.47, "dipole_D": 4.96, "starts_tried": 6}, {"distance_Å": 1.4, "screening": -0.00708, "electrons": "8 σ, 4 π", "spin": 0, "S²": 0.0, "highest_filled_level_eV": -4.46, "dipole_D": 5.21, "starts_tried": 6}]}, "convergence_with_the_basis": [{"distance_Å": 0.05, "r²SCAN_eV": {"double_zeta": 2338.8, "triple_zeta": 2338.2, "quadruple_zeta": 2338.2}, "triple_over_quadruple_in_%": 0.0}, {"distance_Å": 0.2, "r²SCAN_eV": {"double_zeta": 289.3, "triple_zeta": 288.9, "quadruple_zeta": 288.8}, "triple_over_quadruple_in_%": 0.0}, {"distance_Å": 0.5, "r²SCAN_eV": {"double_zeta": 33.47, "triple_zeta": 33.27, "quadruple_zeta": 33.22}, "triple_over_quadruple_in_%": 0.1}, {"distance_Å": 1.1, "r²SCAN_eV": {"double_zeta": 2.277, "triple_zeta": 2.263, "quadruple_zeta": 2.26}, "triple_over_quadruple_in_%": 0.1}], "against_VASP": {"about": "How close VASP's PAW files can come. These are other runs than those above: r²SCAN without spin and with Fermi smearing of 0.3 eV, for the pair and its atoms, so that both codes treat spin and occupations alike. The values are free energies. VASP had its PBE-made files, a cubic box of 11 Å and the stated cutoff. Its error is against PySCF with all electrons, and includes those of its frozen cores, its overlapping spheres, its cutoff and its box, and that of PySCF's basis. The box's reached 3.5% in tests with Cs, at 3 eV. VASP's error is given as a percentage only where the all-electron repulsion is over 3 eV. A null is a run that didn't converge or finish, as VASP's may not where its spheres overlap far.", "values": [{"distance_Å": 0.25, "all_electrons_eV": 181.3, "VASP_eV": {"H and Na at 400 eV": 45.97, "H and Na_pv at 400 eV": 212.2, "H_h_GW and Na_sv_GW at 900 eV": 255.7}, "error_in_%": {"H and Na at 400 eV": -74.6, "H and Na_pv at 400 eV": 17.0, "H_h_GW and Na_sv_GW at 900 eV": 41.1}}, {"distance_Å": 0.3, "all_electrons_eV": 119.4, "VASP_eV": {"H and Na at 400 eV": 38.15, "H and Na_pv at 400 eV": 150.8, "H_h_GW and Na_sv_GW at 900 eV": 178.4}, "error_in_%": {"H and Na at 400 eV": -68.0, "H and Na_pv at 400 eV": 26.3, "H_h_GW and Na_sv_GW at 900 eV": 49.4}}, {"distance_Å": 0.35, "all_electrons_eV": 81.8, "VASP_eV": {"H and Na at 400 eV": 32.77, "H and Na_pv at 400 eV": 109.4, "H_h_GW and Na_sv_GW at 900 eV": 126.6}, "error_in_%": {"H and Na at 400 eV": -59.9, "H and Na_pv at 400 eV": 33.7, "H_h_GW and Na_sv_GW at 900 eV": 54.8}}, {"distance_Å": 0.4, "all_electrons_eV": 58.12, "VASP_eV": {"H and Na at 400 eV": 28.62, "H and Na_pv at 400 eV": 80.44, "H_h_GW and Na_sv_GW at 900 eV": 90.98}, "error_in_%": {"H and Na at 400 eV": -50.8, "H and Na_pv at 400 eV": 38.4, "H_h_GW and Na_sv_GW at 900 eV": 56.5}}, {"distance_Å": 0.45, "all_electrons_eV": 42.74, "VASP_eV": {"H and Na at 400 eV": 25.09, "H and Na_pv at 400 eV": 59.78, "H_h_GW and Na_sv_GW at 900 eV": 65.98}, "error_in_%": {"H and Na at 400 eV": -41.3, "H and Na_pv at 400 eV": 39.9, "H_h_GW and Na_sv_GW at 900 eV": 54.4}}, {"distance_Å": 0.5, "all_electrons_eV": 32.45, "VASP_eV": {"H and Na at 400 eV": 21.94, "H and Na_pv at 400 eV": 44.84, "H_h_GW and Na_sv_GW at 900 eV": 48.3}, "error_in_%": {"H and Na at 400 eV": -32.4, "H and Na_pv at 400 eV": 38.2, "H_h_GW and Na_sv_GW at 900 eV": 48.8}}, {"distance_Å": 0.6, "all_electrons_eV": 20.29, "VASP_eV": {"H and Na at 400 eV": 16.58, "H and Na_pv at 400 eV": 25.9, "H_h_GW and Na_sv_GW at 900 eV": 26.78}, "error_in_%": {"H and Na at 400 eV": -18.3, "H and Na_pv at 400 eV": 27.7, "H_h_GW and Na_sv_GW at 900 eV": 32.0}}, {"distance_Å": 0.7, "all_electrons_eV": 13.52, "VASP_eV": {"H and Na at 400 eV": 12.23, "H and Na_pv at 400 eV": 15.47, "H_h_GW and Na_sv_GW at 900 eV": 15.73}, "error_in_%": {"H and Na at 400 eV": -9.6, "H and Na_pv at 400 eV": 14.5, "H_h_GW and Na_sv_GW at 900 eV": 16.4}}, {"distance_Å": 0.8, "all_electrons_eV": 9.057, "VASP_eV": {"H and Na at 400 eV": 8.664, "H and Na_pv at 400 eV": 9.486, "H_h_GW and Na_sv_GW at 900 eV": 9.708}, "error_in_%": {"H and Na at 400 eV": -4.3, "H and Na_pv at 400 eV": 4.7, "H_h_GW and Na_sv_GW at 900 eV": 7.2}}, {"distance_Å": 0.9, "all_electrons_eV": 5.789, "VASP_eV": {"H and Na at 400 eV": 5.752, "H and Na_pv at 400 eV": 5.786, "H_h_GW and Na_sv_GW at 900 eV": 5.995}, "error_in_%": {"H and Na at 400 eV": -0.6, "H and Na_pv at 400 eV": 0.0, "H_h_GW and Na_sv_GW at 900 eV": 3.6}}, {"distance_Å": 1.0, "all_electrons_eV": 3.314, "VASP_eV": {"H and Na at 400 eV": 3.412, "H and Na_pv at 400 eV": 3.282, "H_h_GW and Na_sv_GW at 900 eV": 3.424}, "error_in_%": {"H and Na at 400 eV": 3.0, "H and Na_pv at 400 eV": -1.0, "H_h_GW and Na_sv_GW at 900 eV": 3.3}}, {"distance_Å": 1.1, "all_electrons_eV": 1.451, "VASP_eV": {"H and Na at 400 eV": 1.581, "H and Na_pv at 400 eV": 1.466, "H_h_GW and Na_sv_GW at 900 eV": 1.55}}, {"distance_Å": 1.2, "all_electrons_eV": 0.076, "VASP_eV": {"H and Na at 400 eV": 0.191, "H and Na_pv at 400 eV": 0.119, "H_h_GW and Na_sv_GW at 900 eV": 0.172}}]}, "run_times": ["a free atom's levels in PySCF, in r²SCAN and then Hartree–Fock, to choose its frozen core, 2 runs (1 atoms): 2 to 3 s each on 16 vCPUs (AMD EPYC).", "all-electron runs of a free atom in PySCF: a search of its configurations in r²SCAN, and then LDA, PBE0, ωB97M-V, Hartree–Fock, MP2 and CCSD(T), 2 runs (1 atoms): 9 to 11 s each on 16 vCPUs (AMD EPYC).", "all-electron runs of the pair at each distance in PySCF: a search of its configurations in r²SCAN, and then LDA, PBE0, ωB97M-V, Hartree–Fock, MP2 and CCSD(T) (2 atoms): 185 s on 16 vCPUs (Intel Xeon).", "a search of the pair's configurations, in all-electron Hartree–Fock in PySCF (2 atoms): 10 s on 16 vCPUs (AMD EPYC).", "all-electron r²SCAN single points without spin in PySCF, of the pair and its atoms (2 atoms): 19 s on 16 vCPUs (Intel Xeon)."]}